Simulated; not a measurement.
{"material": "WRh₃ on BP(001)", "family": "metallic compounds on III–V and II–VI semiconductors", "design": {"semiconductor": "BP", "face": "(001)", "contact": "WRh3"}, "name": "WRh₃ on BP(001)", "semiconductor": "BP", "semiconductor_face": "(001)", "contact": "WRh3", "contact_structure": "relaxed from COD 1523678", "contact_space_group": "P6_3/mmc", "spin": "none, so any magnetic order is left out", "terminating_element": null, "segregated_element": null, "method": "Periodic cells of alternating semiconductor and contact, each with two interfaces and its own orientation of the contact, which takes the strain. The learned potential PET-MAD chose each cell's endings and arrangement. Our DFT code then relaxed all but the semiconductor's middle in r²SCAN (PAW, 480 eV). A barrier joins r²SCAN's Fermi level to the bulk's HSE06 band edges through the electrostatic potential in that middle, with spin–orbit coupling in the valence edge. It and the interface energy are means of the cell's two interfaces. The interface energy is against the bulk semiconductor and the strained contact, whose strain energy is the learned potential's, at the chemical potentials given, which are in the middle of any range that is left free, and against the pure element for any added atoms. That with no reservoir has each cell at the potentials that favour it least, of those that the two crystals allow. A relaxation has settled once its forces are under 0.12 eV/Å and the next step promises under 0.03 eV, or once they are under 0.35 eV/Å and two steps have gained under 0.03 eV.", "check_against_measurements": {"summary": "This method failed its comparison with measurements on such contacts. Against 47 published barriers of cleanly laid contacts on III–V crystals, nearly all pure metals and two on an antimony-covered face, it was 0.30 eV off (root mean square), and 0.19 eV too low on average. The difference between two contacts on one crystal was 0.22 eV off, which is worse than the 0.17 eV of predicting none, though the difference between two semiconductors under one metal did beat that. These compounds, the ordered alloys and interface energies are unchecked. So these values are this method's, and aren't known to be a real contact's.", "properties": {}}, "notes": ["with one cell, the barrier is that of the arrangement found, and another search could give a different one", "every interface is clean and at 0 K; the search lets the outer 3 to 4 Å of each crystal mix, which for a reactive metal can take up most or all of the contact, as that may be only 11 Å thick", "the search is short and can miss the lowest arrangement, and the barriers have no image lowering or band bending", "the k-mesh is shifted to leave out the zone's centre, so states at a band's very edge aren't sampled; a negative barrier means that the Fermi level lies in the band, and its size is rough", "VASP supplied the band edges' small steps from the k-mesh to the true extrema, and the spin–orbit shift"], "caution": "Some of these results are doubtful; see the notes after them.", "electron_barrier_eV": 1.16, "hole_barrier_eV": 0.78, "hse06_band_gap_eV": 1.95, "interface_energy_J_per_m2": 1.33, "interface_energy_with_no_reservoir_J_per_m2": 1.7, "values_are": "means over the cells", "cells_without_a_result": 0, "barrier_standard_error_eV": 0.14, "barrier_standard_error_is": "from the 0.14 eV by which such a contact's cells usually scatter", "chemical_potentials_against_the_elements_eV": {"B": -0.48, "P": -0.48, "W": -0.56, "Rh": -0.19}, "cells": [{"contact_face": "(10-10)", "contact_strains_percent": [3.1, -2.0], "area_angstrom2": 71.9, "formula": "B63P70Rh54W18", "electron_barrier_eV": 1.16, "hole_barrier_eV": 0.78, "interface_energy_J_per_m2": 1.33, "rough_electron_barriers_at_the_semiconductors_upper_and_lower_faces_from_the_field_in_its_middle_eV": [1.24, 1.09], "k_mesh": [4, 4, 1], "largest_force_eV_per_angstrom": 0.091, "relaxation_settled": true, "thickest_mixed_layer_angstrom": 0.0, "contact_atoms": 72, "contact_atoms_over_3.6_angstrom_from_the_semiconductors": 48, "structure_from_the_learned_potential": {"lattice_angstrom": [[3.205, 6.409, 0.0], [-9.614, 3.205, 0.0], [0.496, 1.981, 36.208]], "species": ["Rh", "Rh", "Rh", "Rh", "Rh", "Rh", "W", "W", "W", "Rh", "Rh", "Rh", "Rh", "W", "W", "Rh", "W", "Rh", "Rh", "Rh", "Rh", "Rh", "Rh", "Rh", "P", "P", "P", "P", "P", "P", "P", "B", "B", "B", "B", "B", "B", "B", "P", "P", "P", "P", "P", "P", "P", "B", "B", "B", "B", "B", "B", "B", "P", "P", "P", "P", "P", "P", "P", "B", "B", "B", "B", "B", "B", "B", "P", "P", "P", "P", "P", "P", "P", "B", "B", "B", "B", "B", "B", "B", "P", "P", "P", "P", "P", "P", "P", "B", "B", "B", "B", "B", "B", "B", "P", "P", "P", "P", "P", "P", "P", "B", "B", "B", "B", "B", "B", "B", "P", "P", "P", "P", "P", "P", "P", "B", "B", "B", "B", "B", "B", "B", "P", "P", "P", "P", "P", "P", "P", "B", "B", "B", "B", "B", "B", "B", "P", "P", "P", "P", "P", "P", "P", "B", "B", "B", "B", "B", "B", "B", "P", "P", "P", "P", "P", "P", "P", "Rh", "Rh", "Rh", "Rh", "Rh", "Rh", "Rh", "Rh", "W", "W", "W", "Rh", "Rh", "Rh", "Rh", "W", "W", "W", "Rh", "Rh", "Rh", "Rh", "Rh", "Rh", "Rh", "Rh", "Rh", "Rh", "Rh", "Rh", "W", "W", "W", "Rh", "Rh", "Rh", "Rh", "Rh", "Rh", "W", "W", "W", "Rh", "Rh", "Rh", "Rh", "Rh", "Rh"], "cartesian_positions_angstrom": [[-5.995, 8.497, -14.997], [-0.109, 1.578, -14.967], [-1.173, 6.896, -14.942], [-0.66, 4.236, -14.931], [-5.448, 5.824, -14.873], [-4.937, 3.181, -14.844], [1.216, 6.113, -14.178], [-7.331, 3.947, -14.16], [-3.042, 5.053, -14.103], [-3.566, 7.667, -14.185], [-7.858, 6.635, -14.159], [-2.54, 2.351, -14.152], [-9.515, 3.37, -12.693], [-0.389, 2.954, -12.671], [-5.734, 7.199, -12.607], [-0.856, 5.6, -12.542], [-4.618, 1.842, -12.42], [-5.226, 4.606, -12.258], [-7.109, 2.573, -11.947], [-2.779, 3.768, -11.842], [-3.263, 6.419, -11.814], [-7.832, 5.194, -11.749], [-2.111, 1.201, -11.731], [1.554, 4.713, -11.726], [-1.389, 6.571, -10.433], [-5.035, 6.307, -10.39], [-4.846, 3.179, -10.364], [-1.521, 2.917, -10.179], [-8.034, 3.504, -10.142], [1.644, 6.25, -10.058], [1.581, 3.297, -9.986], [-3.209, 6.412, -9.287], [-3.201, 3.187, -9.149], [-6.408, 3.263, -9.092], [0.021, 6.377, -9.029], [-9.584, 3.218, -9.011], [-6.422, 6.415, -8.973], [-0.015, 3.18, -8.963], [-3.19, 4.826, -8.067], [-3.216, 8.001, -8.055], [-3.221, 1.605, -7.955], [-0.052, 4.805, -7.894], [-6.361, 8.022, -7.894], [-6.378, 4.805, -7.898], [-0.003, 1.59, -7.852], [-1.627, 8.004, -6.849], [-4.762, 4.816, -6.83], [-1.648, 4.817, -6.808], [-4.764, 8.007, -6.803], [1.599, 4.81, -6.796], [-1.631, 1.605, -6.778], [-7.989, 4.798, -6.765], [-1.626, 3.214, -5.667], [-1.622, 6.417, -5.682], [-8.005, 6.412, -5.658], [1.59, 6.409, -5.658], [-4.801, 3.202, -5.698], [-4.783, 6.405, -5.676], [-7.989, 3.193, -5.656], [0.003, -0.003, -4.534], [-0.007, 3.209, -4.536], [-6.394, 3.207, -4.533], [-6.397, 6.41, -4.536], [-0.013, 6.408, -4.536], [-3.214, 3.2, -4.533], [-3.202, 6.412, -4.527], [0.0, 1.602, -3.399], [0.0, 4.807, -3.399], [-6.409, 4.807, -3.399], [-6.409, 8.012, -3.399], [-3.205, 1.602, -3.399], [-3.205, 4.807, -3.399], [-3.205, 8.012, -3.399], [-4.807, 8.012, -2.266], [-8.012, 4.807, -2.266], [-4.807, 1.602, -2.266], [-4.807, 4.807, -2.266], [1.602, 4.807, -2.266], [-1.602, 1.602, -2.266], [-1.602, 4.807, -2.266], [-8.012, 3.205, -1.133], [-8.012, 6.409, -1.133], [-4.807, 3.205, -1.133], [-4.807, 6.409, -1.133], [1.602, 6.409, -1.133], [-1.602, 3.205, -1.133], [-1.602, 6.409, -1.133], [-3.205, 6.409, 0.0], [-6.409, 3.205, 0.0], [0.0, 6.409, 0.0], [-3.205, 3.205, 0.0], [-6.409, 6.409, 0.0], [-9.614, 3.205, 0.0], [0.0, 3.205, 0.0], [-3.205, 8.012, 1.133], [-6.409, 4.807, 1.133], [-3.205, 1.602, 1.133], [-3.205, 4.807, 1.133], [-6.409, 8.012, 1.133], [0.0, 1.602, 1.133], [0.0, 4.807, 1.133], [-1.602, 4.807, 2.266], [-4.807, 1.602, 2.266], [1.602, 4.807, 2.266], [-1.602, 1.602, 2.266], [-4.807, 4.807, 2.266], [-4.807, 8.012, 2.266], [-8.012, 4.807, 2.266], [-1.602, 6.409, 3.399], [-4.807, 3.205, 3.399], [1.602, 6.409, 3.399], [-1.602, 3.205, 3.399], [-4.807, 6.409, 3.399], [-8.012, 3.205, 3.399], [1.602, 3.205, 3.399], [-0.0, 3.19, 4.525], [-0.001, 6.412, 4.517], [-6.403, 6.399, 4.544], [-9.606, 3.185, 4.536], [-3.207, 3.222, 4.531], [-3.211, 6.426, 4.538], [-6.413, 3.212, 4.55], [0.004, 4.802, 5.634], [-3.218, 1.61, 5.642], [-6.396, 7.989, 5.686], [0.015, 1.578, 5.662], [-3.222, 4.833, 5.674], [-3.218, 8.024, 5.691], [-6.408, 4.81, 5.707], [-1.609, 1.568, 6.743], [-1.593, 4.85, 6.75], [1.593, 4.751, 6.772], [-4.807, 1.654, 6.793], [-8.017, 4.787, 6.845], [-4.805, 4.83, 6.863], [-4.807, 8.002, 6.869], [-1.604, 3.21, 7.791], [1.588, 6.337, 7.863], [-1.594, 6.475, 7.897], [1.578, 3.186, 7.981], [-4.795, 3.225, 7.999], [-8.01, 3.196, 8.017], [-4.81, 6.414, 8.062], [-0.091, 3.187, 9.001], [-3.105, 3.22, 8.996], [0.013, 6.405, 9.001], [3.125, 6.368, 9.047], [-3.111, 6.436, 9.124], [-6.387, 3.21, 9.181], [-6.486, 6.406, 9.185], [-0.477, 4.807, 10.07], [-2.758, 1.6, 10.07], [-0.408, 1.588, 10.094], [-2.826, 4.768, 10.166], [-6.496, 8.05, 10.292], [-3.064, 8.018, 10.351], [-6.459, 4.8, 10.382], [-4.077, 2.337, 11.757], [-8.559, 4.206, 11.759], [-4.559, 5.102, 11.784], [-4.84, 7.84, 11.832], [0.373, 3.565, 11.876], [-0.153, 6.192, 11.909], [2.339, 5.407, 12.476], [-2.15, 4.318, 12.5], [-1.497, 1.672, 12.612], [-2.541, 6.977, 12.715], [-6.841, 5.985, 12.707], [-6.311, 3.278, 12.737], [0.636, 2.187, 14.189], [-0.42, 7.578, 14.201], [-4.69, 6.482, 14.2], [0.112, 4.869, 14.108], [-4.161, 3.826, 14.138], [-5.24, 9.143, 14.151], [1.978, 6.744, 14.902], [-1.762, 3.011, 14.918], [-7.124, 7.295, 14.963], [-2.265, 5.663, 14.967], [-6.559, 4.633, 14.995], [-2.833, 8.338, 14.999], [-8.702, 4.06, 16.539], [-4.414, 5.141, 16.554], [-0.132, 6.218, 16.528], [-4.974, 7.813, 16.547], [-3.896, 2.49, 16.55], [0.358, 3.539, 16.53], [2.248, 5.415, 17.341], [-6.294, 3.277, 17.361], [-2.021, 4.345, 17.351], [-1.491, 1.677, 17.322], [-6.833, 5.947, 17.336], [-2.554, 7.008, 17.34], [-5.229, 9.146, 18.9], [-4.159, 3.815, 18.924], [0.11, 4.88, 18.887], [0.651, 2.208, 18.882], [-4.69, 6.475, 18.914], [-0.425, 7.558, 18.892], [-1.75, 3.009, 19.693], [-7.078, 7.287, 19.69], [-2.822, 8.339, 19.692], [1.965, 6.746, 19.682], [-6.556, 4.619, 19.704], [-2.309, 5.678, 19.711]]}, "structure_relaxed_in_r2scan": {"lattice_angstrom": [[3.205, 6.409, 0.0], [-9.614, 3.205, 0.0], [0.479, 1.985, 36.179]], "species": ["Rh", "Rh", "Rh", "Rh", "Rh", "Rh", "W", "W", "W", "Rh", "Rh", "Rh", "Rh", "W", "W", "Rh", "W", "Rh", "Rh", "Rh", "Rh", "Rh", "Rh", "Rh", "P", "P", "P", "P", "P", "P", "P", "B", "B", "B", "B", "B", "B", "B", "P", "P", "P", "P", "P", "P", "P", "B", "B", "B", "B", "B", "B", "B", "P", "P", "P", "P", "P", "P", "P", "B", "B", "B", "B", "B", "B", "B", "P", "P", "P", "P", "P", "P", "P", "B", "B", "B", "B", "B", "B", "B", "P", "P", "P", "P", "P", "P", "P", "B", "B", "B", "B", "B", "B", "B", "P", "P", "P", "P", "P", "P", "P", "B", "B", "B", "B", "B", "B", "B", "P", "P", "P", "P", "P", "P", "P", "B", "B", "B", "B", "B", "B", "B", "P", "P", "P", "P", "P", "P", "P", "B", "B", "B", "B", "B", "B", "B", "P", "P", "P", "P", "P", "P", "P", "B", "B", "B", "B", "B", "B", "B", "P", "P", "P", "P", "P", "P", "P", "Rh", "Rh", "Rh", "Rh", "Rh", "Rh", "Rh", "Rh", "W", "W", "W", "Rh", "Rh", "Rh", "Rh", "W", "W", "W", "Rh", "Rh", "Rh", "Rh", "Rh", "Rh", "Rh", "Rh", "Rh", "Rh", "Rh", "Rh", "W", "W", "W", "Rh", "Rh", "Rh", "Rh", "Rh", "Rh", "W", "W", "W", "Rh", "Rh", "Rh", "Rh", "Rh", "Rh"], "cartesian_positions_angstrom": [[-5.975, 8.484, -14.979], [-0.095, 1.576, -14.944], [-1.155, 6.91, -14.935], [-0.662, 4.23, -14.918], [-5.422, 5.824, -14.848], [-4.921, 3.155, -14.85], [1.229, 6.086, -14.166], [-7.319, 3.944, -14.115], [-3.03, 5.053, -14.083], [-3.549, 7.672, -14.171], [-7.854, 6.632, -14.15], [-2.512, 2.338, -14.144], [-9.52, 3.364, -12.704], [-0.371, 2.928, -12.663], [-5.731, 7.203, -12.566], [-0.844, 5.613, -12.561], [-4.621, 1.852, -12.454], [-5.193, 4.6, -12.262], [-7.118, 2.567, -11.911], [-2.764, 3.745, -11.84], [-3.256, 6.423, -11.824], [-7.848, 5.181, -11.76], [-2.121, 1.214, -11.683], [1.578, 4.681, -11.732], [-1.409, 6.594, -10.424], [-5.043, 6.308, -10.37], [-4.857, 3.185, -10.366], [-1.53, 2.916, -10.163], [-8.047, 3.515, -10.127], [1.662, 6.219, -10.056], [1.584, 3.28, -9.972], [-3.222, 6.438, -9.29], [-3.206, 3.202, -9.154], [-6.419, 3.265, -9.094], [0.018, 6.376, -9.049], [-9.582, 3.213, -8.996], [-6.416, 6.41, -8.966], [-0.024, 3.174, -8.967], [-3.197, 4.837, -8.059], [-3.222, 8.014, -8.046], [-3.225, 1.599, -7.961], [-0.052, 4.802, -7.897], [-6.359, 8.018, -7.884], [-6.383, 4.808, -7.891], [-0.012, 1.585, -7.85], [-1.629, 8.008, -6.854], [-4.768, 4.819, -6.824], [-1.647, 4.818, -6.811], [-4.766, 8.011, -6.796], [1.598, 4.807, -6.797], [-1.635, 1.608, -6.781], [-7.996, 4.798, -6.763], [-1.627, 3.216, -5.666], [-1.621, 6.418, -5.684], [-8.008, 6.411, -5.657], [1.588, 6.408, -5.661], [-4.802, 3.204, -5.697], [-4.784, 6.409, -5.672], [-7.993, 3.197, -5.652], [0.0, -0.004, -4.534], [-0.007, 3.209, -4.536], [-6.396, 3.208, -4.533], [-6.399, 6.41, -4.536], [-0.013, 6.408, -4.537], [-3.215, 3.2, -4.534], [-3.202, 6.412, -4.529], [0.0, 1.602, -3.399], [0.0, 4.807, -3.399], [-6.409, 4.807, -3.399], [-6.409, 8.012, -3.399], [-3.205, 1.602, -3.399], [-3.205, 4.807, -3.399], [-3.205, 8.012, -3.399], [-4.807, 8.012, -2.266], [-8.012, 4.807, -2.266], [-4.807, 1.602, -2.266], [-4.807, 4.807, -2.266], [1.602, 4.807, -2.266], [-1.602, 1.602, -2.266], [-1.602, 4.807, -2.266], [-8.012, 3.205, -1.133], [-8.012, 6.409, -1.133], [-4.807, 3.205, -1.133], [-4.807, 6.409, -1.133], [1.602, 6.409, -1.133], [-1.602, 3.205, -1.133], [-1.602, 6.409, -1.133], [-3.205, 6.409, 0.0], [-6.409, 3.205, 0.0], [0.0, 6.409, 0.0], [-3.205, 3.205, 0.0], [-6.409, 6.409, 0.0], [-9.614, 3.205, 0.0], [0.0, 3.205, 0.0], [-3.205, 8.012, 1.133], [-6.409, 4.807, 1.133], [-3.205, 1.602, 1.133], [-3.205, 4.807, 1.133], [-6.409, 8.012, 1.133], [0.0, 1.602, 1.133], [0.0, 4.807, 1.133], [-1.602, 4.807, 2.266], [-4.807, 1.602, 2.266], [1.602, 4.807, 2.266], [-1.602, 1.602, 2.266], [-4.807, 4.807, 2.266], [-4.807, 8.012, 2.266], [-8.012, 4.807, 2.266], [-1.602, 6.409, 3.399], [-4.807, 3.205, 3.399], [1.602, 6.409, 3.399], [-1.602, 3.205, 3.399], [-4.807, 6.409, 3.399], [-8.012, 3.205, 3.399], [1.602, 3.205, 3.399], [-0.0, 3.191, 4.523], [-0.001, 6.412, 4.514], [-6.404, 6.399, 4.546], [-9.605, 3.187, 4.536], [-3.209, 3.221, 4.53], [-3.211, 6.423, 4.539], [-6.413, 3.211, 4.55], [0.003, 4.803, 5.629], [-3.219, 1.61, 5.637], [-6.397, 7.991, 5.686], [0.015, 1.58, 5.659], [-3.22, 4.832, 5.676], [-3.22, 8.023, 5.69], [-6.404, 4.809, 5.708], [-1.612, 1.566, 6.732], [-1.589, 4.847, 6.748], [1.588, 4.754, 6.769], [-4.808, 1.649, 6.79], [-8.014, 4.788, 6.843], [-4.801, 4.83, 6.87], [-4.809, 8.006, 6.874], [-1.599, 3.203, 7.777], [1.581, 6.344, 7.853], [-1.59, 6.473, 7.897], [1.578, 3.187, 7.975], [-4.786, 3.22, 7.992], [-8.014, 3.199, 8.018], [-4.808, 6.42, 8.07], [-0.096, 3.18, 8.992], [-3.089, 3.208, 8.986], [0.015, 6.404, 9.008], [3.11, 6.371, 9.042], [-3.111, 6.443, 9.135], [-6.383, 3.212, 9.183], [-6.488, 6.412, 9.204], [-0.47, 4.802, 10.054], [-2.758, 1.601, 10.086], [-0.389, 1.59, 10.089], [-2.808, 4.756, 10.146], [-6.515, 8.07, 10.287], [-3.04, 8.038, 10.353], [-6.459, 4.783, 10.392], [-4.105, 2.318, 11.761], [-8.552, 4.236, 11.762], [-4.524, 5.124, 11.766], [-4.846, 7.818, 11.824], [0.382, 3.592, 11.89], [-0.162, 6.184, 11.909], [2.374, 5.428, 12.476], [-2.167, 4.304, 12.529], [-1.487, 1.675, 12.589], [-2.521, 6.985, 12.74], [-6.841, 5.99, 12.718], [-6.309, 3.3, 12.719], [0.642, 2.195, 14.198], [-0.411, 7.573, 14.216], [-4.693, 6.476, 14.177], [0.12, 4.876, 14.1], [-4.166, 3.823, 14.103], [-5.224, 9.145, 14.114], [1.994, 6.749, 14.904], [-1.767, 3.006, 14.923], [-7.132, 7.278, 14.96], [-2.252, 5.675, 14.969], [-6.546, 4.633, 14.985], [-2.845, 8.338, 14.982], [-8.692, 4.063, 16.523], [-4.408, 5.147, 16.552], [-0.115, 6.224, 16.536], [-4.984, 7.814, 16.545], [-3.905, 2.487, 16.534], [0.344, 3.538, 16.535], [2.25, 5.41, 17.343], [-6.295, 3.277, 17.361], [-2.027, 4.342, 17.348], [-1.486, 1.676, 17.318], [-6.839, 5.947, 17.333], [-2.552, 7.014, 17.333], [-5.226, 9.148, 18.883], [-4.161, 3.813, 18.904], [0.106, 4.881, 18.871], [0.648, 2.202, 18.87], [-4.698, 6.479, 18.894], [-0.417, 7.561, 18.877], [-1.74, 3.014, 19.679], [-7.071, 7.289, 19.69], [-2.813, 8.338, 19.687], [1.961, 6.738, 19.679], [-6.564, 4.616, 19.687], [-2.319, 5.682, 19.696]]}}], "notes_on_the_results": {"notes": ["in cell 1 the two interfaces together are rich in the semiconductor's anions, as the search could choose among a face's endings and add atoms; a real contact with fewer to draw on could have another barrier", "the search could add or remove atoms at the chemical potentials given, as if from a reservoir, and the interface energy includes what that gained; had the two crystals been their only source, with pure elements left over, the same cells would give 1.70 J/m², or less if those elements reacted in turn"]}, "run_times": ["structure search with the learned potential PET-MAD (205 atoms): 1,130 s on 16 vCPUs (AMD EPYC).", "r²SCAN relaxation in our DFT code (205 atoms): 134 s on 16 vCPUs (AMD EPYC).", "r²SCAN single point in our DFT code (205 atoms): 1,257 s on 16 vCPUs (AMD EPYC)."]}